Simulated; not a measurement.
{"subject": "A step of wet etching: the Si–O bond of Si(OH)₃–OSi(OSiH₃)₃, attacked in water by water, helped by H₃PO₄, with 3 further water molecules", "context": "The cluster is a free molecule that stands for one site of SiO₂, with no lattice to hold it. The etchant is met in hot phosphoric acid. Clusters and etchants are crossed systematically, so this needn't be a workable etch, and one step's rate isn't a film's etch rate.", "cluster_smiles": "O[Si:1](O)(O)[O:2][Si](O[SiH3])(O[SiH3])O[SiH3]", "etchant_smiles": "[OH2:3].OP(O)(O)=O", "numbered_atoms": "1 is the centre, 2 leaves it, and 3 or an atom like it attacks. Protons on N, O, S and halogens are free to move, so the names are of the starting forms.", "total_charge": 0, "method": {"search": "A learned potential (OrbMol-v2), with a correction for the solvent that we fitted to DFT, searched at random for the complexes, intermediates and saddles, with protons passing directly or by way of the other molecules. It kept only paths on which the named etchant breaks the named bond, though a water may bind the centre too, and which leave the cluster's other bonds whole. So an attack by another of the molecules, on another bond or on a capping group may be faster. Most of that search ran on a quicker network that we taught to copy the potential, which then refined the lowest. All structures are closed shells, so no path by way of radicals, or of the solid's own electrons and holes, was searched.", "structures_and_vibrations": "B3LYP-D4 in PySCF, in a C-PCM continuum of water with SMD's radii (but at least 2 Å for metals), then converged the lowest candidates, followed each saddle downhill to both its ends by relaxations in short steps, and gave the vibrations, by differences of its forces. Its basis is def2-SVP on H to F, and def2-TZVP on heavier atoms without the main groups' f functions, with diffuse functions on N, chalcogens and halogens. Every structure, vibration and energy here is from DFT or beyond. ", "energies": "Final energies are single points by PySCF, in the def2-TZVPD basis with density fitting, in SMD's continuum of water at 25 °C, with SMD18's radii for Br and I and at least 2 Å for each metal. Elements past Kr have def2's scalar-relativistic core potentials, and there is no other relativity, no spin–orbit coupling and no counterpoise correction. The second continuum is C-PCM, with 1.2 times the van der Waals radii (1.32 Å for H, and at least 2.4 Å for metals) and no surface tensions. The values in a vacuum are on the same structures. There most ions with two or more negative charges don't bind their last electrons, which only the basis holds in. CCSD(T) is a composite estimate of its basis limit in a vacuum, with ωB97M-V's solvation energy added: Hartree–Fock in quadruple zeta, MP2's correlation extrapolated from triple and quadruple zeta (both by PySCF), and Psi4's DLPNO-CCSD(T) less its local MP2 in triple zeta, with its normal cut-offs, but for a tight one on pairs and looser ones on triples. The bases are jun-cc-pV(n+d)Z for H, B to F and Al to Cl, cc-pwCVnZ for the d block, and aug-cc-pwCVnZ less its highest diffuse shell for the heavier p block, with core potentials from Cu on. The d block's outer cores and the heavier p block's d shells are correlated, and other cores are frozen. On 14 small reactions of ours, the local approximation was 0.014 eV (0.6% of their mean size) from canonical CCSD(T) on average, and at most 0.04 eV (3%), and bound every complex a little too weakly.", "charges_and_bond_orders": "Charges, Wiberg's bond orders (both in intrinsic atomic orbitals) and frontier levels are ωB97M-V's in SMD. Atoms are numbered by their lines in that point's own structure, and angles are in degrees.", "free_energies": "A free energy adds to each method's energy the zero-point and thermal terms of a rigid rotor and harmonic oscillator, with Grimme's free-rotor entropy for soft modes, at 1 mol/L. Each state is the lowest arrangement that was found for it, with no symmetry number or entropy of conformers, so values are for one bond. Changes of conformer and of hydrogen bonds, the moves of protons away from an intermediate's centre or within the reactants' and products' complexes, and a metal's uptake of water are all taken to be fast.", "barriers_and_rates": "The barrier is the largest rise in free energy along the path, from the separate reactants, their complex, or any intermediate that is reached before that rise's top. B3LYP-D4, with estimated thermal terms, judges which minima off the path are so reached. But where such a minimum seemed deep enough to raise the barrier, and its way in lay within about 30 kJ/mol of that top, ωB97M-V at 25 °C settles it for all methods. Every method's barrier is along the path that is lowest by ωB97M-V, which needn't be its own lowest. Rates are Eyring's, with no tunnelling or recrossing. The continuum is that of pure water at 25 °C at every temperature, which is a rough stand-in for a hot or concentrated bath, and its own entropy is counted in the energy. Bringing molecules together costs a gas's entropy here, so a barrier from the separate reactants probably grows too fast with temperature, by roughly 15 kJ/mol in 100 K, and these rates give no reliable activation energy."}, "known_errors": "These calculations missed their check against measurements, in every method. On 31 measured rates of molecules in water, ωB97M-V's barriers are 13 kJ/mol (17%) off on average, which is over a hundredfold in rate. It orders 49 of 53 clearly different pairs of molecules' rates rightly, but its differences are about as far off as the measured ones are large. Against 19 etch rates of Si, Ge and their compounds, each taken as one site's barrier, it's 27 kJ/mol (30%) off, and orders only 16 of 21 clear pairs rightly, so it doesn't predict selectivities. Its 22 activation energies are 30 kJ/mol (51%) too low on average. No molecule tested an oxidation, fluoride's attack on Si, or any bond of Si or Ge but Si–O, and nothing tested HfO₂, ZrO₂, a low-k film or any III–V compound but AlN. For Si–O bonds, ωB97M-V's barriers are 13 kJ/mol (19%) too high on average for four methylsiloxanes with H₃O⁺ and OH⁻, but 30 (30%) too low against six etch rates of silica. Water's own path also runs in such a bath, so a barrier above water's doesn't mean that this etchant slows the step. In our own tests, three new searches in place of the one, with an earlier and less thorough way of following them up, moved 102 barriers by 4 kJ/mol (6%) on average, 13 of them by over 10, and by at most 26. Converging and vibrating the structures again in a triple-zeta basis on every atom moved 21 smaller cases' barriers by 1.2 kJ/mol (1.4%) on average, and by at most 4. The forces leave out the grid's response. Adding it, on a finer grid, moved 34 structures' free energies by 0.3 kJ/mol on average (0.4% of a typical barrier), and by at most 3.", "separate_reactants": {"about": "The zero of every level is the cluster alone at 1 mol/L, and the etchant together with its waters at 1 mol/L, each in the continuum.", "cluster": {"centre": "Si2", "centre's_charge": 1.96, "centre's_neighbours": [{"atoms": "Si2–O5", "group": "O(Si), which leaves", "length_ang": 1.629, "bond_order": 0.7, "charge": -1.02, "hydrogen_bonds_accepted": 0}, {"atoms": "Si2–O1", "group": "OH", "length_ang": 1.63, "bond_order": 0.77, "charge": -0.9, "hydrogen_bonds_accepted": 0, "angle_from_the_leaving_atom": 112}, {"atoms": "Si2–O3", "group": "OH", "length_ang": 1.629, "bond_order": 0.77, "charge": -0.9, "hydrogen_bonds_accepted": 0, "angle_from_the_leaving_atom": 112}, {"atoms": "Si2–O4", "group": "OH", "length_ang": 1.637, "bond_order": 0.74, "charge": -0.9, "hydrogen_bonds_accepted": 0, "angle_from_the_leaving_atom": 103}], "highest_filled_eV": -11.056, "lowest_empty_eV": 0.584}, "etchant_with_its_waters": {"molecules": "H₃PO₄ + 4 H₂O", "highest_filled_eV": -11.133}}, "mechanism": "associative: the centre takes a new group, and the bond breaks afterwards", "lowest_path_found": [{"point": "the reactants' complex", "molecules": "Si₅H₁₂O₇ + H₃PO₄ + 4 H₂O", "free_energy_at_25_C_kJ_per_mol": {"ωB97M-V": 13.3, "PBE0-D3(BJ)": 5.9, "r²SCAN-D4": 3.3, "LC-ωPBE-D3(BJ)": 11.1, "ωB97M-V in C-PCM": 10.4}, "energy_without_thermal_terms_by_ωB97M-V_kJ_per_mol": -56.3, "centre": "Si2", "centre's_charge": 1.95, "centre's_neighbours": [{"atoms": "Si2–O5", "group": "O(Si), which leaves", "length_ang": 1.619, "bond_order": 0.7, "charge": -1.01, "hydrogen_bonds_accepted": 0}, {"atoms": "Si2–O1", "group": "OH", "length_ang": 1.633, "bond_order": 0.75, "charge": -0.91, "hydrogen_bonds_accepted": 1, "angle_from_the_leaving_atom": 107}, {"atoms": "Si2–O3", "group": "OH", "length_ang": 1.634, "bond_order": 0.76, "charge": -0.91, "hydrogen_bonds_accepted": 0, "angle_from_the_leaving_atom": 104}, {"atoms": "Si2–O4", "group": "OH", "length_ang": 1.634, "bond_order": 0.75, "charge": -0.91, "hydrogen_bonds_accepted": 1, "angle_from_the_leaving_atom": 112}]}, {"point": "saddle 1", "what": "Between the two ends of its descents, Si2–O13 forms.", "unstable_mode_per_cm": "154i", "that_mode_mostly_changes": ["Si2–O13"], "free_energy_at_25_C_kJ_per_mol": {"ωB97M-V": 65.0, "PBE0-D3(BJ)": 65.6, "r²SCAN-D4": 61.6, "LC-ωPBE-D3(BJ)": 64.3, "ωB97M-V in C-PCM": 63.8}, "energy_without_thermal_terms_by_ωB97M-V_kJ_per_mol": -9.6, "centre": "Si2", "centre's_charge": 1.91, "centre's_neighbours": [{"atoms": "Si2–O5", "group": "O(Si), which leaves", "length_ang": 1.624, "bond_order": 0.69, "charge": -1.0, "hydrogen_bonds_accepted": 0}, {"atoms": "Si2–O1", "group": "OH", "length_ang": 1.663, "bond_order": 0.7, "charge": -0.85, "hydrogen_bonds_accepted": 1, "angle_from_the_leaving_atom": 117}, {"atoms": "Si2–O3", "group": "OH", "length_ang": 1.688, "bond_order": 0.65, "charge": -0.89, "hydrogen_bonds_accepted": 1, "angle_from_the_leaving_atom": 97}, {"atoms": "Si2–O4", "group": "OH", "length_ang": 1.654, "bond_order": 0.73, "charge": -0.88, "hydrogen_bonds_accepted": 1, "angle_from_the_leaving_atom": 117}, {"atoms": "Si2–O13", "group": "OH₂", "length_ang": 2.224, "bond_order": 0.24, "charge": -0.74, "hydrogen_bonds_accepted": 0, "angle_from_the_leaving_atom": 84}]}, {"point": "intermediate 1", "what": "an adduct", "molecules": "Si₅H₁₄O₈ + H₃PO₄ + 3 H₂O", "free_energy_at_25_C_kJ_per_mol": {"ωB97M-V": 53.3, "PBE0-D3(BJ)": 53.5, "r²SCAN-D4": 46.9, "LC-ωPBE-D3(BJ)": 53.8, "ωB97M-V in C-PCM": 52.5}, "energy_without_thermal_terms_by_ωB97M-V_kJ_per_mol": -29.7, "centre": "Si2", "centre's_charge": 1.89, "centre's_neighbours": [{"atoms": "Si2–O5", "group": "O(Si), which leaves", "length_ang": 1.695, "bond_order": 0.6, "charge": -1.02, "hydrogen_bonds_accepted": 0}, {"atoms": "Si2–O1", "group": "OH₂", "length_ang": 2.053, "bond_order": 0.32, "charge": -0.71, "hydrogen_bonds_accepted": 0, "angle_from_the_leaving_atom": 179}, {"atoms": "Si2–O3", "group": "OH", "length_ang": 1.669, "bond_order": 0.7, "charge": -0.87, "hydrogen_bonds_accepted": 1, "angle_from_the_leaving_atom": 93}, {"atoms": "Si2–O4", "group": "OH", "length_ang": 1.656, "bond_order": 0.74, "charge": -0.91, "hydrogen_bonds_accepted": 0, "angle_from_the_leaving_atom": 98}, {"atoms": "Si2–O20", "group": "OH", "length_ang": 1.661, "bond_order": 0.69, "charge": -0.86, "hydrogen_bonds_accepted": 1, "angle_from_the_leaving_atom": 95}]}, {"point": "saddle 2", "what": "Between the two ends of its descents, Si2–O5 breaks, H38 moves from O17 to O5 and H44 moves from O1 to O18.", "unstable_mode_per_cm": "514i", "that_mode_mostly_changes": ["O5–H38", "O17–H38"], "free_energy_at_25_C_kJ_per_mol": {"ωB97M-V": 68.1, "PBE0-D3(BJ)": 64.0, "r²SCAN-D4": 56.4, "LC-ωPBE-D3(BJ)": 61.6, "ωB97M-V in C-PCM": 62.4}, "energy_without_thermal_terms_by_ωB97M-V_kJ_per_mol": 5.6, "centre": "Si2", "centre's_charge": 1.88, "centre's_neighbours": [{"atoms": "Si2–O5", "group": "O(Si), which leaves", "length_ang": 1.906, "bond_order": 0.39, "charge": -0.93, "hydrogen_bonds_accepted": 1}, {"atoms": "Si2–O1", "group": "OH", "length_ang": 1.689, "bond_order": 0.64, "charge": -0.84, "hydrogen_bonds_accepted": 1, "angle_from_the_leaving_atom": 86}, {"atoms": "Si2–O3", "group": "OH", "length_ang": 1.673, "bond_order": 0.67, "charge": -0.87, "hydrogen_bonds_accepted": 0, "angle_from_the_leaving_atom": 84}, {"atoms": "Si2–O4", "group": "OH", "length_ang": 1.72, "bond_order": 0.63, "charge": -0.95, "hydrogen_bonds_accepted": 0, "angle_from_the_leaving_atom": 177}, {"atoms": "Si2–O13", "group": "OH", "length_ang": 1.673, "bond_order": 0.71, "charge": -0.92, "hydrogen_bonds_accepted": 0, "angle_from_the_leaving_atom": 88}], "other_changing_bonds": [{"atoms": "O1–H44", "length_ang": 1.415, "bond_order": 0.24}, {"atoms": "O5–H38", "length_ang": 1.263, "bond_order": 0.35}, {"atoms": "O17–H38", "length_ang": 1.152, "bond_order": 0.47}, {"atoms": "O18–H44", "length_ang": 1.061, "bond_order": 0.59}]}, {"point": "the products' complex", "molecules": "Si₄H₁₀O₄ + SiH₄O₄ + H₃PO₄ + 3 H₂O", "free_energy_at_25_C_kJ_per_mol": {"ωB97M-V": 31.3, "PBE0-D3(BJ)": 23.2, "r²SCAN-D4": 21.5, "LC-ωPBE-D3(BJ)": 30.7, "ωB97M-V in C-PCM": 32.0}, "energy_without_thermal_terms_by_ωB97M-V_kJ_per_mol": -41.8, "centre": "Si2", "centre's_charge": 1.95, "centre's_neighbours": [{"atoms": "Si2–O5", "group": "OH(Si), which leaves", "length_ang": 3.539, "bond_order": 0, "charge": -0.89, "hydrogen_bonds_accepted": 1}, {"atoms": "Si2–O1", "group": "OH", "length_ang": 1.641, "bond_order": 0.72, "charge": -0.89, "hydrogen_bonds_accepted": 1}, {"atoms": "Si2–O3", "group": "OH", "length_ang": 1.632, "bond_order": 0.76, "charge": -0.9, "hydrogen_bonds_accepted": 0}, {"atoms": "Si2–O4", "group": "OH", "length_ang": 1.634, "bond_order": 0.76, "charge": -0.91, "hydrogen_bonds_accepted": 0}, {"atoms": "Si2–O13", "group": "OH", "length_ang": 1.632, "bond_order": 0.75, "charge": -0.91, "hydrogen_bonds_accepted": 1}], "imaginary_modes_counted_as_real_per_cm": ["22i"]}], "barrier": {"at_25_C_kJ_per_mol": {"ωB97M-V": 68.1, "PBE0-D3(BJ)": 65.6, "r²SCAN-D4": 61.6, "LC-ωPBE-D3(BJ)": 64.3, "ωB97M-V in C-PCM": 63.8}, "range_over_the_methods_kJ_per_mol": 6.5, "that_range_as_percent_of_ωB97M-V's_barrier": 10, "by_ωB97M-V_it_runs": "from the separate reactants to saddle 2", "its_parts_by_ωB97M-V_kJ_per_mol": {"energy_in_a_vacuum": -52.5, "the_continuum": 58.1, "zero_point_energy": -2.2, "thermal_enthalpy": -4.0, "minus_T_times_entropy": 68.7}, "the_same_rise_by_the_structures'_B3LYP-D4_kJ_per_mol": 63.3}, "rates": [{"celsius": 25, "barrier_by_ωB97M-V_kJ_per_mol": 68.1, "log10_of_the_rate_per_second_with_1_mol_per_L_of_etchant": {"ωB97M-V": 0.9, "PBE0-D3(BJ)": 1.3, "r²SCAN-D4": 2.0, "LC-ωPBE-D3(BJ)": 1.5, "ωB97M-V in C-PCM": 1.6}, "log10_of_the_dilute_rate_constant_from_the_separate_reactants_by_ωB97M-V_L_per_mol_s": 0.9}, {"celsius": 80, "barrier_by_ωB97M-V_kJ_per_mol": 80.8, "log10_of_the_rate_per_second_with_1_mol_per_L_of_etchant": {"ωB97M-V": 0.9, "PBE0-D3(BJ)": 1.3, "r²SCAN-D4": 1.9, "LC-ωPBE-D3(BJ)": 1.5, "ωB97M-V in C-PCM": 1.6}}, {"celsius": 160, "barrier_by_ωB97M-V_kJ_per_mol": 99.3, "log10_of_the_rate_per_second_with_1_mol_per_L_of_etchant": {"ωB97M-V": 1.0, "PBE0-D3(BJ)": 1.4, "r²SCAN-D4": 1.8, "LC-ωPBE-D3(BJ)": 1.5, "ωB97M-V in C-PCM": 1.6}}], "another_path": {"mechanism": "associative: the centre takes a new group, and the bond breaks afterwards", "points": ["the reactants' complex", "saddle 1", "intermediate 1", {"point": "saddle 3", "what": "Between the two ends of its descents, H44 moves from O1 to O21.", "unstable_mode_per_cm": "395i", "that_mode_mostly_changes": ["O1–H44", "O21–H44"], "free_energy_at_25_C_kJ_per_mol": {"ωB97M-V": 70.2, "PBE0-D3(BJ)": 63.0, "r²SCAN-D4": 56.8, "LC-ωPBE-D3(BJ)": 64.3, "ωB97M-V in C-PCM": 78.2}, "energy_without_thermal_terms_by_ωB97M-V_kJ_per_mol": -6.7, "note": "By ωB97M-V, with the thermal terms, it lies under a neighbouring minimum, and so is no barrier from that side.", "centre": "Si2", "centre's_charge": 1.87, "centre's_neighbours": [{"atoms": "Si2–O5", "group": "O(Si), which leaves", "length_ang": 1.735, "bond_order": 0.56, "charge": -1.02, "hydrogen_bonds_accepted": 0}, {"atoms": "Si2–O1", "group": "OH", "length_ang": 1.829, "bond_order": 0.48, "charge": -0.81, "hydrogen_bonds_accepted": 1, "angle_from_the_leaving_atom": 177}, {"atoms": "Si2–O3", "group": "OH", "length_ang": 1.686, "bond_order": 0.67, "charge": -0.88, "hydrogen_bonds_accepted": 1, "angle_from_the_leaving_atom": 90}, {"atoms": "Si2–O4", "group": "OH", "length_ang": 1.673, "bond_order": 0.72, "charge": -0.91, "hydrogen_bonds_accepted": 0, "angle_from_the_leaving_atom": 93}, {"atoms": "Si2–O20", "group": "OH", "length_ang": 1.702, "bond_order": 0.62, "charge": -0.84, "hydrogen_bonds_accepted": 1, "angle_from_the_leaving_atom": 91}], "other_changing_bonds": [{"atoms": "O1–H44", "length_ang": 1.266, "bond_order": 0.37}, {"atoms": "O21–H44", "length_ang": 1.154, "bond_order": 0.47}]}, {"point": "intermediate 2", "what": "an adduct", "molecules": "Si₅H₁₃O₈⁻ + H₄PO₄⁺ + 3 H₂O", "free_energy_at_25_C_kJ_per_mol": {"ωB97M-V": 70.2, "PBE0-D3(BJ)": 64.4, "r²SCAN-D4": 58.0, "LC-ωPBE-D3(BJ)": 63.0, "ωB97M-V in C-PCM": 61.6}, "energy_without_thermal_terms_by_ωB97M-V_kJ_per_mol": -2.0, "centre": "Si2", "centre's_charge": 1.87, "centre's_neighbours": [{"atoms": "Si2–O5", "group": "O(Si), which leaves", "length_ang": 1.825, "bond_order": 0.46, "charge": -0.98, "hydrogen_bonds_accepted": 1}, {"atoms": "Si2–O1", "group": "OH", "length_ang": 1.729, "bond_order": 0.62, "charge": -0.95, "hydrogen_bonds_accepted": 0, "angle_from_the_leaving_atom": 176}, {"atoms": "Si2–O3", "group": "OH", "length_ang": 1.678, "bond_order": 0.68, "charge": -0.87, "hydrogen_bonds_accepted": 0, "angle_from_the_leaving_atom": 86}, {"atoms": "Si2–O4", "group": "OH", "length_ang": 1.705, "bond_order": 0.62, "charge": -0.83, "hydrogen_bonds_accepted": 1, "angle_from_the_leaving_atom": 87}, {"atoms": "Si2–O13", "group": "OH", "length_ang": 1.689, "bond_order": 0.67, "charge": -0.88, "hydrogen_bonds_accepted": 1, "angle_from_the_leaving_atom": 89}]}, {"point": "saddle 4", "what": "Between the two ends of its descents, Si2–O5 breaks and H38 moves from O17 to O5.", "unstable_mode_per_cm": "605i", "that_mode_mostly_changes": ["O5–H38", "O17–H38"], "free_energy_at_25_C_kJ_per_mol": {"ωB97M-V": 68.5, "PBE0-D3(BJ)": 62.8, "r²SCAN-D4": 56.2, "LC-ωPBE-D3(BJ)": 61.2, "ωB97M-V in C-PCM": 60.1}, "energy_without_thermal_terms_by_ωB97M-V_kJ_per_mol": 0.3, "note": "By ωB97M-V, with the thermal terms, it lies under a neighbouring minimum, and so is no barrier from that side.", "centre": "Si2", "centre's_charge": 1.88, "centre's_neighbours": [{"atoms": "Si2–O5", "group": "O(Si), which leaves", "length_ang": 1.888, "bond_order": 0.4, "charge": -0.92, "hydrogen_bonds_accepted": 1}, {"atoms": "Si2–O1", "group": "OH", "length_ang": 1.716, "bond_order": 0.64, "charge": -0.95, "hydrogen_bonds_accepted": 0, "angle_from_the_leaving_atom": 177}, {"atoms": "Si2–O3", "group": "OH", "length_ang": 1.672, "bond_order": 0.69, "charge": -0.87, "hydrogen_bonds_accepted": 0, "angle_from_the_leaving_atom": 84}, {"atoms": "Si2–O4", "group": "OH", "length_ang": 1.693, "bond_order": 0.64, "charge": -0.84, "hydrogen_bonds_accepted": 1, "angle_from_the_leaving_atom": 86}, {"atoms": "Si2–O13", "group": "OH", "length_ang": 1.681, "bond_order": 0.68, "charge": -0.88, "hydrogen_bonds_accepted": 1, "angle_from_the_leaving_atom": 88}], "other_changing_bonds": [{"atoms": "O5–H38", "length_ang": 1.227, "bond_order": 0.38}, {"atoms": "O17–H38", "length_ang": 1.178, "bond_order": 0.44}]}, "the products' complex"], "barrier_at_25_C_kJ_per_mol": {"ωB97M-V": 70.2, "PBE0-D3(BJ)": 65.6, "r²SCAN-D4": 61.6, "LC-ωPBE-D3(BJ)": 64.3, "ωB97M-V in C-PCM": 78.2}}, "net_reaction": {"about": "That bond's reaction with the neutral reagent, between separate molecules in the continuum with no explicit water, each at 1 mol/L but for water, which is pure. Against eight measured equilibria, ωB97M-V's net reactions are 28 kJ/mol (109%) too favourable for the four in which HF replaces a borate's OH, and 6 (47%) off on average for the rest.", "smiles": "O + O[Si](O)(O)O[Si](O[SiH3])(O[SiH3])O[SiH3] >> O[Si](O)(O)O + O[Si](O[SiH3])(O[SiH3])O[SiH3]", "free_energy_at_25_C_kJ_per_mol": {"ωB97M-V": 4.6, "PBE0-D3(BJ)": 4.4, "r²SCAN-D4": 3.6, "LC-ωPBE-D3(BJ)": 7.8, "CCSD(T)": 3.6, "ωB97M-V in C-PCM": 3.4}, "energy_without_thermal_terms_by_ωB97M-V_kJ_per_mol": 29.7}, "other_saddles_or_held_points": {"about": "These are the structures' own B3LYP-D4 energies, with no thermal terms, above the reactants' complex. None is on the paths above.", "list": [{"between": ["intermediate 2", "an adduct"], "is_a_saddle": true, "energy_kJ_per_mol": 67.9, "changing_bonds_ang": ["O–H 1.20", "O–H 1.20"]}, {"between": ["the products' complex", "an adduct"], "is_a_saddle": true, "energy_kJ_per_mol": 73.5, "changing_bonds_ang": ["Si–O 2.12"]}, {"between": ["intermediate 1", "an adduct"], "is_a_saddle": true, "energy_kJ_per_mol": 86.5, "changing_bonds_ang": ["Si–O 1.83", "O–H 1.18", "O–H 1.23"]}, {"between": ["the reactants' complex", "intermediate 2"], "is_a_saddle": true, "energy_kJ_per_mol": 87.9, "changing_bonds_ang": ["Si–O 1.83", "O–H 1.32", "O–H 1.11"]}, {"between": ["intermediate 1", "an adduct"], "is_a_saddle": true, "energy_kJ_per_mol": 91.6, "changing_bonds_ang": ["O–H 1.04", "O–H 1.34", "O–H 1.48", "O–H 1.12"]}, {"between": ["the products' complex", "an adduct"], "is_a_saddle": true, "energy_kJ_per_mol": 93.4, "changing_bonds_ang": ["Si–O 1.99", "O–H 1.32", "O–H 1.54", "O–H 1.12", "O–H 1.03"]}]}, "starts_in_the_search": 9132, "series": ["Si(OH)₃ bound to another Si through O, in which what changes is the group that leaves", "Si(OH)₃–OSi(OSiH₃)₃ with each etchant"], "structures_ang": {"the separate cluster": ["O 2.499 -1.456 -1.945", "Si 1.397 -1.575 -0.750", "O 0.870 -3.108 -0.908", "O 1.993 -1.233 0.736", "O 0.191 -0.495 -0.931", "Si -0.558 0.722 -0.145", "O -1.749 1.291 -1.069", "Si -3.353 1.244 -1.456", "O 0.498 1.913 0.140", "Si 2.086 2.360 0.155", "O -1.168 0.174 1.251", "Si -1.183 -1.044 2.364", "H 2.962 -0.613 -2.066", "H 0.193 -3.432 -0.294", "H 2.724 -1.757 1.095", "H -3.588 0.164 -2.443", "H -4.153 0.990 -0.234", "H -3.715 2.553 -2.042", "H 2.843 1.537 -0.818", "H 2.160 3.789 -0.225", "H 2.641 2.169 1.515", "H -0.151 -0.790 3.395", "H -0.915 -2.336 1.688", "H -2.525 -1.067 2.987"], "the reactants' complex": ["O -1.500 1.620 1.892", "Si -0.661 2.374 0.710", "O -0.517 3.987 0.925", "O -1.336 2.081 -0.749", "O 0.863 1.833 0.788", "Si 2.150 0.878 0.624", "O 1.657 -0.674 0.518", "Si 2.131 -2.092 -0.214", "O 2.997 1.274 -0.689", "Si 3.147 2.240 -2.019", "O 3.098 1.040 1.925", "Si 3.265 0.696 3.531", "O -3.990 0.912 1.352", "O -2.242 -2.139 0.439", "P -2.277 -1.438 -0.959", "O -0.806 -1.468 -1.489", "O -3.153 -2.380 -1.850", "O -2.871 -0.065 -0.952", "O 0.244 0.636 -2.498", "O -0.699 -1.042 2.170", "O -2.336 -4.825 -2.160", "H -2.477 1.444 1.754", "H -1.309 4.540 0.843", "H -1.942 1.291 -0.833", "H 2.143 -1.932 -1.683", "H 3.497 -2.429 0.254", "H 1.181 -3.141 0.206", "H 3.220 1.392 -3.228", "H 4.406 3.009 -1.881", "H 2.003 3.175 -2.102", "H 4.623 1.116 3.941", "H 2.245 1.441 4.307", "H 3.093 -0.760 3.749", "H -4.614 1.625 1.148", "H -3.747 0.518 0.480", "H -1.626 -1.706 1.141", "H -0.237 1.350 -2.025", "H -2.823 -3.334 -1.958", "H -0.426 -0.630 -1.942", "H 0.085 0.792 -3.442", "H -0.987 -0.101 2.193", "H 0.169 -1.013 1.722", "H -2.150 -5.248 -1.305", "H -1.488 -4.844 -2.634"], "saddle 1": ["O 1.820 -2.240 -0.628", "Si 1.787 -0.585 -0.789", "O 2.842 -0.237 0.483", "O 2.546 0.126 -2.075", "O 0.498 0.194 -0.183", "Si -0.574 1.374 0.013", "O -1.964 1.052 -0.729", "Si -3.009 1.007 -1.998", "O -0.859 1.496 1.615", "Si -2.107 1.513 2.709", "O 0.032 2.769 -0.543", "Si 1.335 3.774 -0.653", "O 0.393 -1.155 -2.426", "O -0.810 -3.893 3.262", "P -0.234 -2.711 2.376", "O 0.963 -3.373 1.594", "O 0.342 -1.803 3.501", "O -1.230 -2.068 1.482", "O -1.733 -2.222 -1.186", "O 1.541 0.320 2.817", "O 0.595 1.243 -3.798", "H 1.423 -2.748 -1.352", "H 3.660 -0.751 0.539", "H 3.343 0.625 -1.839", "H -2.396 0.304 -3.147", "H -3.349 2.395 -2.394", "H -4.232 0.298 -1.560", "H -1.563 1.033 3.998", "H -3.200 0.630 2.245", "H -2.609 2.900 2.854", "H 1.276 4.772 0.441", "H 1.276 4.458 -1.964", "H 2.586 2.987 -0.546", "H -0.455 -1.501 -2.035", "H 0.174 -0.374 -2.980", "H -1.305 -4.566 2.764", "H 1.271 -2.920 0.751", "H 0.840 -0.939 3.206", "H -1.815 -3.162 -1.407", "H -1.533 -2.202 -0.217", "H 0.815 0.887 2.498", "H 2.075 0.119 2.006", "H 1.407 1.156 -3.260", "H 0.137 2.020 -3.444"], "intermediate 1": ["O -3.135 -1.093 0.011", "Si -1.368 -0.804 -0.992", "O -0.911 -2.317 -0.456", "O -2.401 -0.676 -2.280", "O 0.082 -0.558 -1.836", "Si 1.325 0.448 -1.942", "O 2.073 0.208 -3.364", "Si 1.897 -0.618 -4.782", "O 0.898 2.008 -1.846", "Si -0.172 3.158 -1.352", "O 2.396 0.137 -0.741", "Si 3.482 0.959 0.210", "O -2.737 1.397 2.013", "O 1.088 -1.531 2.891", "P 0.459 -0.128 3.092", "O 1.410 0.506 4.191", "O -0.974 -0.153 3.510", "O 0.707 0.736 1.808", "O 1.613 -2.300 0.564", "O -1.163 0.476 0.046", "O -2.741 -1.961 2.451", "H -3.777 -1.663 -0.440", "H -1.531 -2.811 0.099", "H -1.945 -0.517 -3.120", "H 0.547 -0.379 -5.346", "H 2.931 -0.124 -5.718", "H 2.083 -2.070 -4.546", "H -0.147 3.301 0.120", "H -1.539 2.832 -1.817", "H 0.261 4.434 -1.971", "H 3.711 0.154 1.427", "H 2.967 2.303 0.548", "H 4.753 1.098 -0.541", "H -2.144 0.951 2.659", "H -2.564 2.344 2.123", "H 1.326 -1.837 1.912", "H 1.083 1.332 4.587", "H -2.098 -1.340 2.872", "H 0.716 -2.409 0.159", "H 1.999 -1.540 0.084", "H -1.891 0.792 0.641", "H 0.013 0.628 1.077", "H -3.521 -1.953 3.026", "H -3.060 -1.419 0.965"], "saddle 2": ["O -0.720 -1.215 1.328", "Si 0.968 -1.187 1.264", "O 1.719 0.133 1.967", "O 1.217 -2.186 2.641", "O 0.750 -0.016 -0.225", "Si 1.234 1.536 -0.352", "O 0.774 2.034 -1.848", "Si 1.256 1.722 -3.410", "O 0.470 2.519 0.679", "Si 0.005 2.720 2.250", "O 2.842 1.691 -0.275", "Si 4.191 1.311 0.598", "O 1.724 -2.258 0.225", "O -3.250 -1.595 -1.826", "P -2.322 -0.395 -1.505", "O -2.918 0.755 -2.355", "O -0.871 -0.731 -1.864", "O -2.395 0.018 -0.012", "O -2.139 -3.393 2.105", "O -2.723 -3.755 -0.593", "O -1.860 3.034 -1.927", "H -1.145 -1.981 1.780", "H 2.076 -0.030 2.851", "H 1.177 -3.136 2.469", "H 2.227 2.756 -3.833", "H 1.883 0.383 -3.476", "H 0.049 1.777 -4.262", "H -0.860 1.605 2.693", "H -0.770 3.982 2.292", "H 1.184 2.846 3.136", "H 5.330 1.942 -0.111", "H 4.110 1.862 1.969", "H 4.398 -0.154 0.636", "H 1.778 -1.958 -0.693", "H -2.147 3.397 -1.074", "H -3.025 -2.475 -1.324", "H -1.934 -4.175 -0.968", "H -0.071 -0.406 -1.102", "H -1.675 -4.146 2.506", "H -2.911 -3.240 2.674", "H -2.521 -3.628 0.365", "H -0.907 2.829 -1.813", "H -2.511 1.690 -2.184", "H -1.687 -0.479 0.602"], "the products' complex": ["O -0.428 -1.285 2.461", "Si 1.183 -1.524 2.261", "O 1.914 -0.068 2.344", "O 1.630 -2.576 3.430", "O 0.770 -0.484 -1.096", "Si 1.073 1.114 -1.147", "O 0.448 1.750 -2.523", "Si 0.970 2.241 -4.025", "O 0.424 1.886 0.099", "Si -0.344 2.919 1.113", "O 2.680 1.294 -1.170", "Si 4.100 1.329 -0.329", "O 1.575 -2.175 0.817", "O -3.701 -1.640 0.514", "P -2.695 -0.636 -0.152", "O -3.633 0.358 -0.891", "O -1.693 -1.320 -1.031", "O -2.011 0.212 0.982", "O -0.639 -3.780 -0.178", "O -2.191 -3.261 1.947", "O -2.412 2.166 -2.251", "H -1.039 -2.068 2.445", "H 1.650 0.562 3.031", "H 2.537 -2.918 3.434", "H 1.825 3.442 -3.884", "H 1.738 1.149 -4.668", "H -0.239 2.558 -4.815", "H -0.474 2.290 2.446", "H -1.677 3.273 0.574", "H 0.472 4.152 1.235", "H 5.135 1.882 -1.230", "H 3.955 2.191 0.867", "H 4.471 -0.045 0.081", "H 1.408 -1.583 0.038", "H -2.464 3.009 -1.773", "H -3.240 -2.320 1.101", "H -1.640 -3.665 1.221", "H -0.184 -0.795 -1.107", "H 0.222 -3.458 0.153", "H -1.029 -2.978 -0.593", "H -2.506 -3.983 2.511", "H -1.453 1.990 -2.344", "H -3.145 1.078 -1.439", "H -1.344 -0.286 1.543"], "saddle 3": ["O -3.079 -0.823 -0.304", "Si -1.427 -0.779 -1.089", "O -1.026 -2.291 -0.461", "O -2.219 -0.658 -2.558", "O 0.141 -0.659 -1.823", "Si 1.399 0.325 -1.840", "O 2.308 0.002 -3.152", "Si 2.315 -0.980 -4.477", "O 1.030 1.905 -1.884", "Si 0.006 3.106 -1.411", "O 2.327 0.056 -0.512", "Si 3.278 0.909 0.545", "O -2.513 2.030 2.531", "O 1.319 -1.755 2.815", "P 0.103 -0.827 3.103", "O 0.363 -0.258 4.556", "O -1.214 -1.518 3.076", "O 0.190 0.430 2.166", "O 1.529 -2.515 0.426", "O -1.084 0.554 -0.089", "O -3.362 -0.459 2.069", "H -3.757 -1.367 -0.730", "H -1.701 -2.687 0.108", "H -1.606 -0.616 -3.305", "H 1.038 -0.845 -5.220", "H 3.444 -0.560 -5.338", "H 2.496 -2.392 -4.065", "H -1.362 2.863 -1.919", "H 0.527 4.357 -2.014", "H -0.008 3.254 0.061", "H 3.530 0.044 1.716", "H 2.595 2.157 0.953", "H 4.562 1.246 -0.117", "H -2.643 2.710 1.850", "H -1.555 1.860 2.534", "H 1.409 -2.098 1.828", "H 1.225 0.171 4.699", "H -2.565 -0.914 2.492", "H 0.598 -2.510 0.080", "H 1.936 -1.721 0.023", "H -1.858 1.005 0.281", "H -0.254 0.393 1.254", "H -3.172 0.514 2.206", "H -3.266 -0.661 0.937"], "intermediate 2": ["O 1.005 -1.974 2.916", "Si 0.824 -0.961 1.527", "O 1.783 0.294 2.096", "O -0.859 -0.918 1.794", "O 0.509 0.093 0.071", "Si 0.914 1.648 -0.157", "O 0.251 2.093 -1.593", "Si 0.672 1.888 -3.189", "O 0.262 2.637 0.945", "Si 0.192 2.984 2.556", "O 2.513 1.868 -0.301", "Si 3.980 1.442 0.324", "O 1.457 -2.141 0.498", "O -3.357 -1.911 -1.628", "P -2.576 -0.645 -1.249", "O -3.239 0.484 -2.073", "O -1.083 -0.857 -1.611", "O -2.688 -0.263 0.245", "O -0.220 -4.322 0.330", "O -2.365 -4.150 -1.254", "O -2.454 2.823 -1.475", "H 1.872 -2.393 2.999", "H 2.150 0.158 2.980", "H -1.157 -1.483 2.524", "H 1.533 3.013 -3.619", "H 1.401 0.608 -3.348", "H -0.581 1.874 -3.974", "H -0.538 1.927 3.290", "H -0.551 4.261 2.677", "H 1.551 3.155 3.117", "H 4.996 2.056 -0.565", "H 4.155 1.977 1.692", "H 4.156 -0.027 0.311", "H 1.576 -1.841 -0.416", "H -2.736 3.080 -0.583", "H -2.900 -2.863 -1.455", "H -2.080 -4.529 -2.101", "H -0.386 -0.465 -0.937", "H -1.556 -4.166 -0.664", "H 0.394 -3.550 0.394", "H -0.475 -4.516 1.245", "H -1.480 2.709 -1.420", "H -2.951 1.449 -1.823", "H -1.915 -0.549 0.904"], "saddle 4": ["O 1.012 -1.970 2.953", "Si 0.814 -0.980 1.566", "O 1.758 0.302 2.076", "O -0.861 -0.923 1.806", "O 0.486 0.102 0.054", "Si 0.928 1.663 -0.174", "O 0.267 2.107 -1.606", "Si 0.611 1.838 -3.213", "O 0.291 2.649 0.933", "Si 0.198 2.993 2.545", "O 2.530 1.830 -0.314", "Si 3.990 1.407 0.332", "O 1.446 -2.136 0.520", "O -3.335 -1.891 -1.671", "P -2.548 -0.628 -1.258", "O -3.229 0.504 -2.073", "O -1.060 -0.802 -1.550", "O -2.749 -0.275 0.247", "O -0.205 -4.346 0.322", "O -2.311 -4.153 -1.331", "O -2.454 2.856 -1.429", "H 1.882 -2.383 3.043", "H 2.145 0.201 2.956", "H -1.164 -1.477 2.541", "H 1.424 2.964 -3.726", "H 1.362 0.569 -3.351", "H -0.676 1.766 -3.935", "H -0.560 1.943 3.259", "H -0.526 4.281 2.655", "H 1.551 3.140 3.127", "H 5.016 2.009 -0.554", "H 4.149 1.957 1.695", "H 4.158 -0.062 0.336", "H 1.575 -1.835 -0.391", "H -2.727 3.090 -0.527", "H -2.876 -2.825 -1.515", "H -1.996 -4.505 -2.178", "H -0.288 -0.364 -0.776", "H -1.523 -4.181 -0.718", "H 0.399 -3.569 0.399", "H -0.485 -4.536 1.231", "H -1.480 2.751 -1.386", "H -2.950 1.461 -1.809", "H -1.988 -0.541 0.891"]}, "run_times": ["search by a learned potential (OrbMol-v2) plus a model of solvation (44 atoms): 1,121 s on 32 vCPUs (Intel Xeon).", "convergence of saddles, with the descents to their ends, by B3LYP-D4 in C-PCM water, in PySCF, 9 runs (44 atoms): 1,421 to 4,124 s each on 32 vCPUs (AMD EPYC, Intel Xeon).", "relaxation of the lowest candidates by B3LYP-D4 in C-PCM water, in PySCF, 5 runs (44 atoms): 1,176 to 2,834 s each on 32 vCPUs (AMD EPYC, Intel Xeon).", "vibrations by B3LYP-D4 in C-PCM water, in PySCF, 28 runs (24 to 44 atoms): 475 to 2,463 s each on 32 vCPUs (AMD EPYC, Intel Xeon).", "def2-TZVPD single points in PySCF, in four functionals in SMD water, and in ωB97M-V also in C-PCM and a vacuum, 11 runs (44 atoms): 1,370 to 2,115 s each on 16 vCPUs (AMD EPYC, Intel Xeon).", "search by a learned potential (OrbMol-v2) plus a model of solvation, 3 runs (18 to 24 atoms): 213 to 636 s each on 16 vCPUs (AMD EPYC, Intel Xeon).", "relaxation of the lowest candidates by B3LYP-D4 in C-PCM water, in PySCF (24 atoms): 540 s on 16 vCPUs (AMD EPYC).", "relaxation of the lowest candidates by B3LYP-D4 in C-PCM water, in PySCF, 2 runs (18 to 20 atoms): 182 to 395 s each on 8 vCPUs (AMD EPYC).", "vibrations by B3LYP-D4 in C-PCM water, in PySCF, 2 runs (18 to 20 atoms): 315 to 343 s each on 16 vCPUs (AMD EPYC).", "search by a learned potential (OrbMol-v2) plus a model of solvation, 2 runs (3 to 9 atoms): 10 to 208 s each on 4 vCPUs (AMD EPYC).", "relaxation of the lowest candidates by B3LYP-D4 in C-PCM water, in PySCF, 2 runs (3 to 9 atoms): 17 to 57 s each on 4 vCPUs (AMD EPYC).", "vibrations by B3LYP-D4 in C-PCM water, in PySCF, 2 runs (3 to 9 atoms): 7 to 62 s each on 4 vCPUs (AMD EPYC).", "def2-TZVPD single points in PySCF, in four functionals in SMD water, and in ωB97M-V also in C-PCM and a vacuum, 5 runs (3 to 24 atoms): 18 to 1,009 s each on 4 vCPUs (AMD EPYC, Intel Xeon)."]}